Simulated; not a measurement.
{"step": "AlH2* → AlH* + H*", "face": "θ-CuAl₂(101)", "about": "Part of a network of reactions for the thermal atomic layer deposition of CuAl2 on itself. The slab was cut from the crystal at rev-vdW-DF2's lattice (a = 6.044, c = 4.870 Å), and is 6.3 Å thick, with its lowest 42% of atoms held and Al and Cu outermost. In rev-vdW-DF2 its surface energy is 20% above that of the lowest face that was tried, (001), at chemical potentials midway between those of the film's equilibria with its two neighbouring solids. In rev-vdW-DF2's tests of this slab with Cl, CO and an adatom, a finer k-mesh than the energies' moved an energy of adsorption by up to 0.03 eV (2.5%), a wider cell (where the site was the same) by 0.01 eV (1.1%), and more held layers by 0.11 eV (10.4%), where the percentages are of those energies' mean size. By rev-vdW-DF2's static energies this ending would take up more Al even at the film's Al-poor limit, so a lone fragment here binds to a face that would probably be partly covered. The film is taken to be this form of the crystal, though it may grow in another, or be amorphous.", "method": "Plane-wave PAW DFT in our DFT code. rev-vdW-DF2 made the structures and vibrations, from starts that learned potentials proposed, and r²SCAN+rVV10, optB88-vdW and RPBE are single points on those structures. optB88-vdW is close kin to rev-vdW-DF2, so their agreement shows little, and RPBE has no dispersion, so it binds large fragments too weakly. A star marks what is adsorbed. Each fragment is alone in its cell on a clean face, where a film that grows is crowded and rough. Energies are electronic, with no zero-point energy unless they say so. The slab is Al48Cu24, with its lowest 30 atoms held, in a cell of 1.41 nm² by 22.5 Å, with a dipole correction. Its k-mesh is 2×2 shifted for structures and 3×3 shifted for energies, which are extrapolated from a Gaussian smearing of 0.2 eV. Each energy had a search for lower electronic states. rev-vdW-DF2's also tested for a magnet, and the other methods have spin only where it found one. Wavenumbers are with the slab held still, so by the reduced mass the stretch of a bond to one of its atoms is too low, by up to about half where that atom is much the lighter. Reactants and products are each at their lowest found, and apart, from runs that aren't among those timed here. Atoms count as bonded within 1.22 times the sum of their covalent radii plus 0.1 Å, and hollows of different stacking aren't told apart.", "search": "The learned potential PET-MAD began 18 scans and 40 guesses with the bonds half made, and refined the lowest, which it also tried at 24 other places. Another learned potential climbed from 32 copies of the lowest tops. DFT tried 4 of the lowest paths, and a lower one may exist. Moves between sites and conformers are taken to be faster than the step. One calculator jumped between all these structures, which is the likely cause of any warning on its trajectory's energy.", "known_errors": ["Against 15 barriers of small molecules on Ru, Rh, Ir and NiAl, derived from measurements (three are those of functionals that match molecular beams, one of them RPBE), the mean absolute error was 0.41 eV (46% of the mean size) in rev-vdW-DF2, 0.50 (55%) in r²SCAN+rVV10, 0.35 (39%) in optB88-vdW and 0.16 (18%) in RPBE. On average rev-vdW-DF2 put the 7 from the gas 0.56 eV (77%) too low, the 5 splittings on the surface 0.29 eV (31%) too low and the 3 recombinations 0.28 eV (22%) too high. In rev-vdW-DF2, 29 differences between them of over 0.2 eV (0.87 on average) were 58% off, and 86% had the right sign. So rev-vdW-DF2 missed our pass mark (0.2 eV and 25%, with differences under 50% off and 85% right in sign). RPBE met it. Trends between faces are barely tested. No measured case had a halogen, a precursor or a large ligand, or was on Mo or a silicide.", "In all 26 whole reactions that were checked against tabulated enthalpies (of metal halides, carbonyls and RuO₄), all four methods put the way from the gaseous precursor to the film too far uphill, by a mean 1.6 to 1.9 eV a molecule (47% to 57% of the mean size). Their spread doesn't show this error, and how it's shared among the steps is unknown.", "A random 162 steps were searched again on PET-MAD alone, about three times as hard and from another seed. In rev-vdW-DF2 its top was over 0.1 eV lower (about 14% of a typical barrier) in 24, and that much higher in 11. Only 10 of the lower ones were converged saddles that lead to the products, and those were at most 0.5 eV lower.", "As a test of the program alone, VASP made r²SCAN+rVV10 single points on the same structures for 1099 steps of smaller fragments without spin. Its barriers differed from our DFT code's by a mean 0.004 eV (0.6% of their mean size), and by at most 0.03."], "outcome": "The top is a saddle that was converged on DFT's forces, with a negative curvature along its mode. DFT relaxations from its two sides gave the structures before and after it. Those could stop at 0.05 eV/Å, so either may be a shelf and no true minimum.", "top_above_the_reactants_eV": {"rev-vdW-DF2": 0.32, "r²SCAN+rVV10": 0.19, "optB88-vdW": 0.4, "RPBE": 0.25, "range": "0.21 eV, 72% of their mean size (0.21 eV without RPBE)"}, "reaction_energy_eV": {"rev-vdW-DF2": -0.13, "r²SCAN+rVV10": -0.33, "optB88-vdW": -0.04, "RPBE": -0.23, "range": "0.29 eV, 159% of their mean size (0.29 eV without RPBE)", "signs": "agree"}, "rates": {"about": "By transition-state theory, at kT/h over the highest in free energy of the top and the two sides, with no tunnelling, diffusion or count of equivalent paths. Where two fragments meet, a constant is per site, and is to be multiplied by both coverages. The adsorbate's atoms vibrate harmonically on a rigid slab, with imaginary modes and those under 50 cm⁻¹ raised to that, which understates the entropy of what is loosely bound.", "°C": [200, 300, 400], "forward": {"rev-vdW-DF2_zero_point_change_to_the_top_eV": -0.06, "rev-vdW-DF2_prefactor_over_the_top_at_300_°C_per_s": "8.8e+12", "log10_rate_constant_per_s": {"rev-vdW-DF2": [10.1, 10.7, 11.1], "r²SCAN+rVV10": [11.5, 11.8, 12.0], "optB88-vdW": [9.3, 10.0, 10.4], "RPBE": [10.9, 11.3, 11.6], "range": [2.2, 1.8, 1.6], "range_without_RPBE": [2.2, 1.8, 1.6]}}, "backward": {"rev-vdW-DF2_zero_point_change_to_the_top_eV": -0.05, "rev-vdW-DF2_prefactor_over_the_top_at_300_°C_per_s": "9.0e+12", "log10_rate_constant_per_s": {"rev-vdW-DF2": [8.7, 9.5, 10.0], "r²SCAN+rVV10": [7.9, 8.8, 9.5], "optB88-vdW": [8.7, 9.5, 10.1], "RPBE": [8.3, 9.2, 9.8], "range": [0.8, 0.7, 0.6], "range_without_RPBE": [0.8, 0.7, 0.6]}}}, "in_rev-vdW-DF2": {"apart": {"AlH2*": "Al to 2 Al and 1 Cu; H to 1 Al", "AlH*": "Al to 5 Al and 1 Cu", "H*": "H to 1 Al and 1 Cu"}, "along_the_path": {"before": {"eV_against_the_top_on_the_structures_mesh": -0.26, "parting_Al1–H2_Å": 1.73, "bonded": "Al to 4 Al and 1 Cu; H to 1 Al"}, "top": {"eV_against_the_top_on_the_structures_mesh": 0.0, "parting_Al1–H2_Å": 2.24, "bonded": "Al to 5 Al and 1 Cu; H to 1 Al"}, "after": {"eV_against_the_top_on_the_structures_mesh": -0.5, "parting_Al1–H2_Å": 3.84, "bonded": "Al to 5 Al and 1 Cu; H to 1 Al and 1 Cu; H to 1 Al"}}, "at_the_top": {"bonds_to_the_slab_Å": {"Al1–Cu(s)": [2.49], "Al1–Al(s)": [2.77, 2.88, 2.9, 2.98, 3.14], "H2–Al(s)": [1.71]}, "own_bonds_Å": {"Al1–H3": 1.6}, "bader_charge_e": -0.22, "bader_charges_e": {"Al1": 1.19, "H2": -0.73, "H3": -0.68}, "work_function_eV": {"clean": 4.6, "with_it": 4.68}, "d_band_centre_of_the_bonded_atoms_when_clean_eV": -3.3, "largest_move_of_a_slab_atom_Å": 0.25, "wavenumbers_cm-1": "605i 124 141 218 339 421 498 1370 1824", "structure_Å": "Al1 0.00 0.00 0.98; H2 -0.95 -2.03 0.93; H3 -0.39 0.01 2.53; Al(s) 0.17 0.14 -1.90; Al(s) 1.27 -2.25 -0.80; Al(s) -1.82 1.64 -0.59; Cu(s) 2.17 0.06 -0.23; Al(s) -2.20 -1.64 -0.16; Al(s) 1.03 2.35 -0.05"}}, "run_times": ["a search for a fragment's poses with the learned potential PET-MAD (75 atoms): 152 s on 16 vCPUs (Intel Xeon).", "a search for a step's saddles with the learned potential PET-MAD (75 atoms): 308 s on 16 vCPUs (AMD EPYC).", "rev-vdW-DF2 search for a saddle and its ends in our DFT code, with the learned potential PET-MAD choosing the steps, 2 runs (75 atoms): 344 to 521 s each on 16 vCPUs (AMD EPYC).", "rev-vdW-DF2 relaxation of a slab in our DFT code (72 atoms): 53 s on 16 vCPUs (Intel Xeon).", "rev-vdW-DF2 single point on a slab in our DFT code, with a search for lower electronic states, 3 runs (72 to 75 atoms): 18 to 375 s each on 16 vCPUs (AMD EPYC, Intel Xeon).", "r²SCAN+rVV10 single point on a slab in our DFT code, with a search for lower electronic states, 2 runs (72 to 75 atoms): 152 to 153 s each on 16 vCPUs (Intel Xeon).", "optB88-vdW single point on a slab in our DFT code, with a search for lower electronic states, 2 runs (72 to 75 atoms): 28 to 117 s each on 16 vCPUs (AMD EPYC, Intel Xeon).", "RPBE single point on a slab in our DFT code, with a search for lower electronic states, 2 runs (72 to 75 atoms): 21 to 42 s each on 16 vCPUs (AMD EPYC, Intel Xeon).", "searches for saddles and their ends with a learned potential, and not DFT (75 atoms): 5 s on one shared H100.", "rev-vdW-DF2 force constants of an adsorbate by finite differences in our DFT code (75 atoms): 232 s on 16 vCPUs (Intel Xeon)."]}